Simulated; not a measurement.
{"formula": "Mg3Pd6Zn", "space_group": "P2_1/m", "property": "plasma frequency and Fermi velocity", "method": {"name": "r²SCAN", "program": "The DFT code and BoltzTraP2 26.3.1", "known_error": "In our tests on 28 metals, its plasma frequencies missed the measured ones by 13% in the median and were mostly too high, most of all in the magnets Fe and FeSn, at 1.7 and 2.6 times the measured."}, "notes": ["BoltzTraP2 interpolated the bands from 10947 irreducible k-points. The sums over the Fermi surface are at 300 K, without spin–orbit coupling. The plasma frequency is Drude's, unscreened. All electrons are taken to have one mean free path λ, which isn't calculated. Correlations that make electrons heavier are left out."], "values": {"plasma_frequency_eV": 4.51, "rms_fermi_velocity_1e5_m_per_s": 6.26, "resistivity_times_mean_free_path_1e-16_ohm_m2": 16.0, "lowest_plasma_frequency_eV": 3.84, "highest_plasma_frequency_eV": 4.89, "resistivity_times_mean_free_path_along_best_axis_1e-16_ohm_m2": 13.4, "resistivity_times_mean_free_path_along_worst_axis_1e-16_ohm_m2": 22.1}, "structure": {"cell": {"a": 7.489, "b": 4.488, "c": 9.506, "beta": 108.7}, "sites": [["Mg", "2e", 0.0397, 0.25, 0.3895], ["Mg", "2e", 0.2771, 0.25, 0.9908], ["Mg", "2e", 0.86, 0.25, 0.7895], ["Pd", "2e", 0.1608, 0.25, 0.6854], ["Pd", "2e", 0.3539, 0.25, 0.3036], ["Pd", "2e", 0.5638, 0.25, 0.8732], ["Pd", "2e", 0.652, 0.25, 0.1829], ["Pd", "2e", 0.7419, 0.25, 0.4937], ["Pd", "2e", 0.9597, 0.25, 0.0866], ["Zn", "2e", 0.4519, 0.25, 0.5916]], "relaxed_in": "r²SCAN", "starting_structure": "a calculated one from the Alexandria database"}, "ground_state": {"method": "r²SCAN", "program": "dft", "energy_above_hull_meV_per_atom": 27, "magnetic_order": "none"}, "notes_on_the_results": {"notes": ["The plasma frequency is 4.89 eV along b, 4.73 along [10−1] and 3.84 at 15° from [101], with a root mean square of 4.51. On their own k-mesh, these sums have 0.30 states per eV and atom at the Fermi level.", "The resistivity times λ is 13.4 × 10⁻¹⁶ Ω m² along b, 14.7 at 2° from [10−1] and 22.1 at 16° from [101], with a harmonic mean of 16.0."]}, "run_times": {"this_property": ["r²SCAN single point with band energies, 36 runs (20 atoms, 144 k-points): from 17 s (bands at 77 k-points) to 90 s (bands at 553 k-points) on 16 vCPUs, summing to 31 min.", "BoltzTraP2, band interpolation and Boltzmann transport, 4 runs (20 atoms, 9 bands): from 5 s (77 irreducible k-points) to 11 s (1,376 irreducible k-points) on 4 vCPUs (Intel Xeon), summing to 29 s.", "BoltzTraP2, band interpolation and Boltzmann transport, 2 runs (20 atoms, 9 bands): 30 s (3,872 irreducible k-points) and 4.4 min (10,947 irreducible k-points) on 32 vCPUs (AMD EPYC).", "Together these used 11 vCPU-hours."]}}